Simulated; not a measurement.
{"formula": "K4AuBi", "space_group": "C2/c", "property": "relaxed structure and formation energy", "method": {"name": "r²SCAN", "program": "our DFT code", "known_error": "On alloys and other crystals with few anions or none in our tests, it missed measured formation enthalpies by 0.05 eV per atom and volumes by 1.5% on average. Its competing phases and elements may have used any of our builds. Put on one zero, their energies agreed within 0.13 meV per atom in nine of ten, but about one magnetic run in fifty ended in another state."}, "notes": ["The values with spin–orbit coupling rest on a further run, with no atom moved. All the others leave it out. In our tests on six compounds, our DFT code and VASP differed by 0.01 eV per atom on average in the coupling's effect on the formation energy.", "The hull is built from a list of measured and predicted phases of these elements, in the same method. Most of those were relaxed by a learned potential and then loosely by DFT, which in a few left the potential's cell as it was.", "In our tests the cohesive energies of 22 transition metals missed by 0.4 eV per atom on average, and a compound carries its elements' errors in proportion.", "Without spin–orbit coupling, which lowers free atoms of Tl, Pb, Bi and Po, the cohesive energy is too high.", "A label such as K1 counts that element's sites, in the structure's order.", "The formation energy is relative to bcc K, fcc Au and rhombohedral Bi.", "Our list of phases has no other structure of this formula, so none was compared.", "Its two gaps alone don't show whether spin–orbit coupling has inverted the bands.", "Without spin–orbit coupling, the gap in r²SCAN of a compound of Pb, Bi or Po can be far wider than the real one, as it is in PbTe and Bi₂Te₃.", "With spin–orbit coupling a gap in r²SCAN is usually too narrow, unless the bands are inverted, so it needn't be nearer the real one than the gap without."], "caution": "Some of these results are doubtful; see the notes after them.", "values": {"formation_energy_eV_per_atom": -0.419, "energy_above_hull_meV_per_atom": 45, "cohesive_energy_eV_per_atom": 1.94, "band_gap_eV": 0.57, "gap_is_direct": false, "least_direct_gap_eV": 0.65, "density_g_per_cm3": 3.86, "volume_Å3_per_atom": 40.35, "magnetic_order": "none", "formation_energy_with_spin_orbit_eV_per_atom": -0.403, "band_gap_with_spin_orbit_eV": 0.31, "least_direct_gap_with_spin_orbit_eV": 0.33, "dimensions_of_bonding": 3, "is_polar": false, "nearest_neighbours_Å": {"Au–Au": 3.27, "K–Au": 3.35, "K–Bi": 3.57}, "neighbours": {"K1": "2 Au at 3.35 and 3.40 Å, 2 Bi at 3.57 and 3.59 Å and 8 K at 3.82 to 4.43 Å", "K2": "2 Au at 3.52 Å, 8 K at 3.56 to 4.43 Å and 3 Bi (1 at 3.72 and 2 at 3.90 Å)", "Au": "2 Au at 3.27 Å and 8 K (2 at 3.35, 2 at 3.40 and 4 at 3.52 Å)", "Bi": "10 K at 3.57 to 3.90 Å"}, "lowest_mixture_of_other_formulas": [{"formula": "K5Au2Bi", "space_group": "I4/mcm", "share_of_atoms": 0.667, "formation_energy_eV_per_atom": -0.44, "structure_is_by_analogy": true}, {"formula": "K3Bi", "space_group": "P6_3/mmc", "share_of_atoms": 0.333, "formation_energy_eV_per_atom": -0.514, "structure_is_from": "the Materials Project"}], "energy_above_that_mixture_meV_per_atom": 45}, "structure": {"cell": {"a": 9.96, "b": 15.713, "c": 6.547, "beta": 109.09}, "sites": [["K", "8f", 0.1224, 0.1728, 0.0676], ["K", "8f", 0.1889, 0.433, 0.344], ["Au", "4e", 0, 0.0006, 0.25], ["Bi", "4e", 0, 0.6408, 0.25]], "relaxed_in": "r²SCAN", "before_relaxation": {"source": "a calculated one from the Alexandria database", "space_group": "C2/c", "cell": {"a": 10.136, "b": 15.792, "c": 6.696, "beta": 110.56}, "sites": [["K", "8f", 0.1231, 0.1737, 0.0687], ["K", "8f", 0.1903, 0.4328, 0.3375], ["Au", "4e", 0, 0.0022, 0.25], ["Bi", "4e", 0, 0.6395, 0.25]]}}, "notes_on_the_results": {"notes": ["DFT reaches this structure both by itself and after a learned potential has taken the relaxation's first steps. No distortion of lower symmetry was looked for, except any that an order of spins or orbitals brings, so the crystal may be unstable against one.", "With a gap as narrow as this crystal's, r²SCAN can put the wrong valley lowest, as it does in Ge.", "The relaxed crystal is itself among the listed phases, one from Alexandria.", "No moments survive from a start with parallel spins.", "The band gap is indirect, from a point near k = (0.33, 0, 0.17) to a point near k = (0, 0.42, 0). The least direct gap lies at a point near k = (0.33, 0, 0.01). Here k is in the reciprocal axes of the conventional cell."]}, "run_times": {"relaxation_and_ground_state": ["The learned potential PET-MAD, first guess at the structure, which DFT may not use (12 atoms): 11 s on 4 vCPUs (AMD EPYC).", "Our DFT code, r²SCAN single point, 4 runs (12 atoms): from 13 s (24 k-points) to 24 s (24 k-points, spin-polarised) on 4 vCPUs (Intel Xeon), summing to 79 s.", "Our DFT code, r²SCAN single point, 3 runs (12 atoms): from 5 s (96 k-points) to 12 s (72 k-points, spin-polarised, light settings) on 16 vCPUs, summing to 25 s.", "Our DFT code, r²SCAN relaxation, 5 runs (12 atoms): from 14 s (80 k-points, 5 steps) to 34 s (112 k-points, 6 steps) on 16 vCPUs, summing to 1.7 min.", "Our DFT code, r²SCAN single point with band energies, 2 runs (12 atoms, 48 k-points): 13 s (bands at 32 k-points) and 37 s (bands at 91 k-points) on 16 vCPUs (Intel Xeon).", "Our DFT code, r²SCAN single point with band energies, 2 runs (12 atoms, 48 k-points): 21 s (bands at 5 k-points) and 29 s (bands at 17 k-points) on 4 vCPUs (Intel Xeon).", "Our DFT code, r²SCAN+SOC single point with band energies, 2 runs (12 atoms, 24 k-points): 26 s (with a search for the band edges over many further k-points) and 30 s (bands at 14 k-points) on 16 vCPUs (Intel Xeon).", "Together these used 71 vCPU-minutes."]}}